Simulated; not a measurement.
{"material": "amorphous SiO₂/largely crystalline HfO₂ with an oxide layer of 50% Ag and 50% Sn", "family": "dipole layers between amorphous silica and largely crystalline hafnia", "design": {"dopant": "Ag", "codopant": "Sn", "share": 50}, "added_cations_1e14_per_cm2": {"Ag": 3.63, "Sn": 3.63}, "method": "Learned potentials made this structure. NEP89 quenched the two films, and PET-MAD relaxed them, and then, with every mass set to 25 u, melted the middle of the stack at 5000 K, held it at 3200 K for 4.5 ps, cooled it to 1400 K in 9 ps and then to 100 K, and relaxed it. r²SCAN at 500 eV (PAW, Γ point, dipole correction) then relaxed it for up to 12 steps, towards 0.12 eV/Å. Atoms tagged 0 stayed where the potentials put them, and those tagged 2 moved as one body. The undoped stacks' and crystalline oxides' values were calculated beforehand in the DFT code, with the same PAW files. A threshold shift is the vacuum step of a blank, which is the same stack with a layer of HfO₂, less this stack's.", "check_against_measurements": "This method missed its check: for six elements, differences between mean shifts were 0.32 V off, where 0.25 was allowed and predicting no change gives 0.44. That supports a large change's direction, and not its size. The other quantities are unchecked. No measured shift was compared for Ag. No measured shift was compared for Sn.", "limits": "There is no silicon channel, gate metal or fixed charge, and the layer was put at the interface by hand. The potentials have no explicit long-range electrostatics. PET-MAD's energies favour large dipoles more than r²SCAN's do, so it probably exaggerates differences between layers. The slab's free faces can set its gap. The melt's height is fixed by an assumed volume for each oxide, which the added thickness mostly repeats.", "note": "This is one small glass. Its step scatters from glass to glass by 0.6 to 1.2 V, depending on the layer, so only the mean of many is a prediction. A state's shares are as the DFT code divides it among the atoms, and another division would give other shares.", "zero_of_the_shifts": "The blank only adds HfO₂ to HfO₂, which should shift nothing, yet its vacuum step lies 0.26 ± 0.05 V from that of the stack with no layer, for an unknown cause. So the zero of these shifts is unsure by about that much, and those from the blank were mostly more negative than the measured ones.", "threshold_shift_of_all_cells_V": {"mean": -0.548, "standard_error": 0.089, "cells": 108, "mean_from_the_stack_with_no_layer": -0.274}, "r2SCAN": {"vacuum_step_hafnia_less_silica_eV": -2.234, "slab_gap_eV": 1.72, "highest_filled_state_shares": {"Si": 0.03, "O": 0.66, "Hf": 0.0, "Ag": 0.3, "Sn": 0.0}, "lowest_empty_state_shares": {"Si": 0.0, "O": 0.53, "Hf": 0.11, "Ag": 0.14, "Sn": 0.22}, "threshold_shift_V": 0.838, "largest_force_left_eV_per_angstrom": 0.774, "dopants": {"Ag": {"effective_coordination_number": 2.4, "oxygen_bond_angstrom": 2.229, "share_of_its_oxygens_on_Si": 0.33, "share_of_its_oxygens_on_Hf": 0.44}, "Sn": {"effective_coordination_number": 5.79, "oxygen_bond_angstrom": 2.071, "share_of_its_oxygens_on_Si": 0.0, "share_of_its_oxygens_on_Hf": 0.9}}, "Si_O_Si_bridges": 46, "oxygens_on_one_Si": 4, "O_O_bonds": 0}, "structure_from_the_learned_potentials": {"cell_angstrom": [10.5, 10.5, 29.0], "elements": "Si O O Si O O O O O O O O O O Si O O O O Si O Si O Si O O O Si O O Si O Si Si O O O O O Si O O Si Si Si Si Si O O O O O O Si Si O O O Si Si Si Si O O O O O O Si Si O O O O Hf O O Hf Hf O O Hf O O O O O Hf Hf O O Hf Hf O O Hf O O O O O Hf O O O Hf Hf Hf O O Hf O O O Hf O O O O O O O O Hf O Hf Hf Hf Hf O O O O O O O O Hf Hf Hf Hf O O O Ag O Ag Sn O Ag O O O Sn O O O O O Sn Sn Ag", "tags": "100111110011010010000000101011011001100100010100000110010011110011111001221221222221111112221121211121212221121212221122112211212111221212221111111111111111111111", "positions_angstrom": [[5.547, 5.592, 9.995], [6.033, 1.217, 6.368], [3.886, 8.082, 8.684], [3.111, 4.738, 12.006], [1.31, 1.318, 12.031], [10.208, 6.839, 11.556], [10.274, 0.602, 9.807], [6.019, 7.036, 10.401], [4.447, 2.524, 8.094], [1.002, 2.716, 5.331], [3.281, 3.16, 12.399], [6.68, 4.49, 10.507], [8.086, 0.843, 8.054], [1.468, 7.86, 9.814], [3.244, 1.565, 8.624], [6.092, 9.52, 7.9], [1.471, 4.843, 11.784], [9.304, 9.105, 8.103], [6.905, 5.936, 6.096], [1.547, 9.244, 5.935], [5.449, 5.414, 8.347], [9.769, 4.477, 8.564], [0.288, 3.91, 7.464], [2.596, 6.413, 6.058], [4.698, 8.836, 13.054], [10.462, 9.365, 5.656], [8.018, 10.123, 10.359], [6.982, 0.121, 7.07], [3.348, 5.614, 13.382], [4.095, 5.136, 10.773], [2.14, 1.703, 5.946], [9.175, 4.372, 11.645], [2.256, 6.784, 13.78], [4.805, 9.402, 8.871], [7.857, 9.764, 6.002], [8.834, 3.38, 9.298], [2.106, 7.554, 12.342], [8.753, 5.523, 7.874], [1.642, 5.239, 5.46], [2.867, 1.763, 11.71], [5.622, 3.816, 6.195], [9.032, 7.354, 6.039], [8.516, 5.862, 6.31], [7.792, 0.666, 11.62], [4.952, 2.414, 6.544], [0.104, 0.421, 11.417], [9.152, 8.893, 6.467], [4.192, 6.049, 6.038], [2.104, 0.169, 5.394], [2.278, 7.878, 5.353], [9.487, 4.816, 5.448], [2.85, 1.953, 10.113], [0.395, 9.373, 11.657], [5.515, 5.344, 6.711], [2.284, 7.912, 8.435], [5.13, 9.668, 10.44], [2.138, 6.531, 7.613], [2.01, 1.713, 7.582], [8.974, 10.412, 9.053], [0.942, 7.918, 11.328], [0.004, 5.239, 11.242], [8.016, 3.638, 10.683], [3.814, 0.082, 8.462], [1.738, 9.137, 7.538], [0.184, 5.202, 9.648], [7.529, 2.197, 11.211], [0.878, 6.401, 14.49], [6.53, 0.12, 12.447], [5.057, 9.976, 12.02], [0.465, 4.179, 5.873], [3.65, 2.209, 5.596], [3.929, 0.672, 12.227], [7.39, 10.096, 23.602], [2.143, 3.085, 23.62], [2.533, 8.295, 19.52], [2.143, 10.09, 23.608], [4.586, 6.582, 23.669], [10.336, 6.451, 18.378], [6.015, 3.085, 22.128], [9.83, 3.089, 23.666], [7.39, 3.092, 23.596], [0.77, 10.09, 22.136], [9.832, 6.592, 23.66], [7.947, 0.202, 15.587], [6.36, 3.02, 20.046], [3.594, 10.076, 19.636], [6.628, 1.664, 17.85], [8.063, 8.759, 15.77], [7.746, 4.818, 19.532], [2.142, 6.592, 23.618], [4.586, 3.08, 23.664], [0.772, 3.091, 22.145], [0.59, 8.126, 15.638], [1.04, 3.133, 19.998], [10.155, 4.84, 21.85], [0.089, 10.264, 18.187], [2.179, 8.338, 21.656], [1.032, 6.558, 20.038], [6.306, 10.133, 19.892], [1.109, 4.842, 17.991], [7.427, 8.339, 21.651], [4.944, 6.37, 18.135], [10.153, 8.341, 21.844], [6.245, 6.702, 19.855], [2.182, 4.842, 21.663], [8.685, 8.34, 23.233], [3.434, 1.332, 23.241], [7.804, 1.284, 19.549], [3.522, 6.495, 19.667], [7.428, 4.848, 21.647], [5.063, 10.062, 18.098], [4.586, 10.082, 23.666], [1.155, 8.183, 17.991], [9.832, 10.09, 23.659], [8.682, 1.34, 23.23], [7.426, 1.341, 21.644], [4.063, 1.412, 18.029], [4.092, 8.284, 18.062], [10.154, 1.343, 21.846], [4.899, 1.333, 21.845], [9.168, 1.26, 17.977], [8.786, 6.745, 19.64], [4.904, 4.836, 21.854], [3.434, 8.332, 23.242], [8.842, 3.039, 19.71], [4.813, 8.293, 15.001], [8.682, 4.84, 23.233], [2.557, 1.362, 19.582], [6.016, 10.086, 22.134], [3.841, 4.636, 17.96], [9.751, 2.935, 16.162], [1.21, 1.485, 18.088], [2.178, 1.345, 21.656], [4.902, 8.334, 21.851], [1.122, 10.084, 19.952], [7.392, 6.591, 23.612], [0.57, 10.055, 16.268], [0.773, 6.591, 22.142], [6.021, 6.586, 22.139], [3.438, 4.833, 23.246], [2.424, 4.753, 19.552], [9.629, 8.657, 14.513], [6.747, 7.956, 14.675], [9.119, 4.844, 18.05], [5.82, 4.809, 15.384], [9.488, 7.59, 16.869], [7.967, 7.31, 11.136], [7.544, 8.357, 19.557], [4.941, 6.595, 16.137], [10.348, 0.96, 14.652], [6.666, 2.918, 15.094], [2.73, 7.94, 14.862], [6.839, 8.671, 17.677], [10.351, 3.132, 18.148], [6.361, 4.72, 18.082], [4.89, 9.954, 16.051], [9.28, 0.739, 12.342], [3.61, 3.083, 19.936], [8.899, 9.85, 19.443], [7.974, 2.039, 16.251], [5.094, 3.089, 18.457], [5.245, 1.278, 14.825]]}, "structure_after_r2SCAN": {"cell_angstrom": [10.5, 10.5, 29.0], "elements": "Si O O Si O O O O O O O O O O Si O O O O Si O Si O Si O O O Si O O Si O Si Si O O O O O Si O O Si Si Si Si Si O O O O O O Si Si O O O Si Si Si Si O O O O O O Si Si O O O O Hf O O Hf Hf O O Hf O O O O O Hf Hf O O Hf Hf O O Hf O O O O O Hf O O O Hf Hf Hf O O Hf O O O Hf O O O O O O O O Hf O Hf Hf Hf Hf O O O O O O O O Hf Hf Hf Hf O O O Ag O Ag Sn O Ag O O O Sn O O O O O Sn Sn Ag", "tags": "100111110011010010000000101011011001100100010100000110010011110011111001221221222221111112221121211121212221121212221122112211212111221212221111111111111111111111", "positions_angstrom": [[5.55, 5.5, 9.987], [6.033, 1.217, 6.368], [3.886, 8.082, 8.684], [3.166, 4.564, 11.909], [1.305, 1.258, 12.092], [10.319, 6.765, 11.664], [10.278, 0.538, 9.84], [5.916, 6.927, 10.528], [4.447, 2.524, 8.094], [1.002, 2.716, 5.331], [3.321, 3.01, 12.407], [6.729, 4.446, 10.477], [8.086, 0.843, 8.054], [1.476, 7.815, 9.816], [3.244, 1.565, 8.624], [6.092, 9.52, 7.9], [1.532, 4.718, 11.747], [9.304, 9.105, 8.103], [6.905, 5.936, 6.096], [1.547, 9.244, 5.935], [5.449, 5.414, 8.347], [9.769, 4.477, 8.564], [0.288, 3.91, 7.464], [2.596, 6.413, 6.058], [4.899, 8.707, 12.905], [10.462, 9.365, 5.656], [7.99, 10.104, 10.333], [6.982, 0.121, 7.07], [3.587, 5.462, 13.223], [4.104, 4.897, 10.642], [2.14, 1.703, 5.946], [9.22, 4.328, 11.657], [2.6, 6.663, 13.676], [4.805, 9.402, 8.871], [7.857, 9.764, 6.002], [8.87, 3.351, 9.292], [2.264, 7.487, 12.307], [8.753, 5.523, 7.874], [1.642, 5.239, 5.46], [2.864, 1.643, 11.698], [5.622, 3.816, 6.195], [9.032, 7.354, 6.039], [8.516, 5.862, 6.31], [7.822, 0.645, 11.585], [4.952, 2.414, 6.544], [0.102, 0.327, 11.445], [9.152, 8.893, 6.467], [4.192, 6.049, 6.038], [2.104, 0.169, 5.394], [2.278, 7.878, 5.353], [9.487, 4.816, 5.448], [2.802, 1.89, 10.117], [0.533, 9.319, 11.683], [5.515, 5.344, 6.711], [2.284, 7.912, 8.435], [5.218, 9.666, 10.398], [2.138, 6.531, 7.613], [2.01, 1.713, 7.582], [8.967, 10.396, 9.051], [1.015, 7.836, 11.356], [0.052, 5.201, 11.253], [8.068, 3.614, 10.68], [3.814, 0.082, 8.462], [1.738, 9.137, 7.538], [0.17, 5.213, 9.653], [7.571, 2.179, 11.211], [1.297, 6.299, 14.54], [6.53, 0.16, 12.431], [5.111, 9.945, 11.957], [0.465, 4.179, 5.873], [3.65, 2.209, 5.596], [3.886, 0.508, 12.189], [8.115, 10.092, 23.263], [2.867, 3.081, 23.281], [3.178, 8.273, 19.166], [2.867, 10.085, 23.268], [5.31, 6.578, 23.33], [11.01, 6.457, 18.044], [6.739, 3.081, 21.789], [10.554, 3.084, 23.327], [8.114, 3.088, 23.257], [1.494, 10.086, 21.797], [10.556, 6.588, 23.32], [8.538, 0.111, 15.539], [7.051, 3.012, 19.709], [4.273, 10.03, 19.31], [7.398, 1.801, 17.497], [8.582, 8.684, 15.456], [8.451, 4.815, 19.211], [2.866, 6.588, 23.279], [5.31, 3.076, 23.324], [1.496, 3.087, 21.806], [1.116, 8.184, 15.408], [1.76, 3.122, 19.657], [10.879, 4.835, 21.511], [0.767, 10.277, 17.844], [2.903, 8.333, 21.317], [1.738, 6.572, 19.683], [7.01, 10.126, 19.53], [1.82, 4.851, 17.672], [8.151, 8.335, 21.312], [5.677, 6.411, 17.818], [10.878, 8.337, 21.505], [6.958, 6.684, 19.57], [2.906, 4.838, 21.324], [9.409, 8.336, 22.894], [4.159, 1.328, 22.902], [8.488, 1.33, 19.207], [4.238, 6.511, 19.334], [8.153, 4.843, 21.308], [5.699, 9.991, 17.791], [5.31, 10.078, 23.327], [1.778, 8.208, 17.647], [10.556, 10.086, 23.32], [9.406, 1.336, 22.891], [8.15, 1.336, 21.305], [4.822, 1.384, 17.746], [4.652, 8.256, 17.644], [10.878, 1.339, 21.507], [5.623, 1.329, 21.506], [9.916, 1.338, 17.696], [9.489, 6.723, 19.331], [5.628, 4.832, 21.514], [4.158, 8.328, 22.903], [9.55, 3.058, 19.432], [5.26, 8.229, 14.811], [9.406, 4.835, 22.894], [3.276, 1.354, 19.244], [6.74, 10.082, 21.794], [4.576, 4.653, 17.643], [10.526, 2.951, 15.84], [1.948, 1.482, 17.739], [2.903, 1.34, 21.317], [5.626, 8.329, 21.512], [1.8, 10.086, 19.611], [8.116, 6.587, 23.273], [1.224, 10.118, 15.915], [1.497, 6.586, 21.802], [6.745, 6.582, 21.8], [4.162, 4.829, 22.907], [3.157, 4.763, 19.208], [10.126, 8.581, 14.266], [7.222, 8.036, 14.236], [9.832, 4.822, 17.732], [6.583, 4.754, 15.013], [10.031, 7.696, 16.686], [7.317, 7.294, 12.161], [8.244, 8.334, 19.226], [5.633, 6.501, 15.807], [11.664, 1.4, 14.538], [7.506, 2.897, 14.678], [3.207, 7.803, 14.72], [7.333, 8.434, 17.402], [11.083, 3.144, 17.851], [7.074, 4.761, 17.769], [5.489, 9.937, 15.764], [9.274, 0.629, 12.338], [4.32, 3.082, 19.582], [9.541, 9.84, 19.006], [8.756, 2.021, 15.889], [5.816, 3.104, 18.089], [5.983, 1.297, 14.658]]}, "run_times": ["melt and quench of 2 cells with the learned potential PET-MAD, 64 runs (162 atoms): 2,588 to 4,811 s each on 4 vCPUs (AMD EPYC, Intel Xeon).", "r²SCAN relaxation, 127 runs (162 atoms): 123 to 1,212 s each on 16 vCPUs (AMD EPYC, Intel Xeon).", "HSE06 single point, 3 runs (162 atoms): 427 to 565 s each on 16 vCPUs (AMD EPYC)."]}